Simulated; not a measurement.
{"formula": "Ag15InSn4", "space_group": "P4/mmm", "property": "electric field gradients and quadrupole couplings", "method": {"name": "r²SCAN", "program": "dft", "known_error": "In our tests on 74 crystals, 83 quadrupole couplings of various elements lay typically 10% from the measured ones, and within 25% four times in five, though small ones can be far off."}, "notes": ["Spin–orbit coupling is left out, which can move the gradients at and beside In and Sn. In our tests it moved some heavy elements' by next to nothing, and Bi's in Bi₂Se₃ by over half.", "The remaining notes are on the crystal's structure and ground state.", "r²SCAN puts grey tin, the reference for Sn, about 0.1 eV per atom too far below white tin, the metal (against the real difference in Mehl et al., arXiv:2010.07168). So a metal's formation energy can be about 0.1 eV too high for each Sn atom, as our fit to measured intermetallics also finds, with a wide scatter. That changes its energy above the hull only where elemental Sn is a competing phase."], "caution": "Some of these results are doubtful; see the notes after them.", "values": {"sites": null}, "structure": {"cell": {"a": 4.216, "c": 21.106}, "sites": [["Ag", "1a", 0, 0, 0], ["Ag", "2e", 0, 0.5, 0.5], ["Ag", "2g", 0, 0, 0.199], ["Ag", "2g", 0, 0, 0.3995], ["Ag", "4i", 0, 0.5, 0.0985], ["Ag", "4i", 0, 0.5, 0.2992], ["In", "1c", 0.5, 0.5, 0], ["Sn", "2h", 0.5, 0.5, 0.199], ["Sn", "2h", 0.5, 0.5, 0.3996]], "relaxed_in": "r²SCAN", "starting_structure": "a calculated one from the Alexandria database"}, "ground_state": {"method": "r²SCAN", "program": "dft", "energy_above_hull_meV_per_atom": 40, "magnetic_order": "none"}, "notes_on_the_results": {"notes": ["The gradients are for atoms at rest. Vzz is the tensor's principal value of largest size, in 10²¹ V/m², and η its asymmetry. C_Q is the size of eQVzz/h, for ¹¹⁵In, which has spin 9/2 and Q = +772 mb (Stone, IAEA, INDC(NDS)-0833, 2021). A site's number counts its element's sites in the structure's order. None is given as a value, since a gradient at In didn't settle.", "The gradient at In didn't settle, since its Vzz of about −0.17 changes by 0.40 on a coarser mesh of k-points.", "Vzz at other sites: Ag1 −2.96, Ag2 −1.82, Ag3 −1.83, Ag4 −1.88, Ag5 −2.44, Ag6 −1.80, Sn1 +0.43, Sn2 +0.20. Vzz at Sn is unsure, since it changes much with the k-points.", "At another element's site that isn't called unsure, a coarser mesh of k-points may change the gradient by up to a quarter, or by 0.04 × 10²¹ V/m² where it is small."]}, "run_times": {"this_property": ["r²SCAN single point with electric field gradients, 2 runs (20 atoms): 25 s (484 k-points) and 29 s (288 k-points) on 16 vCPUs (Intel Xeon)."]}}